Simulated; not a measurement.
{"formula": "FeH10C8O12", "space_group": "P-1", "property": "magnetic ordering temperature, exchange couplings and magnons", "method": {"name": "r²SCAN+U+rVV10 (U = 2.5 eV on Fe) fit to collinear orders' energies, with a classical Monte Carlo", "program": "The DFT code and UppASD 6.0.2", "known_error": "On oxides and fluorides with a U it was mostly too low, and came within a quarter of the measured ordering temperature for 7 of 9 in our first test but only 1 of 11 in a second, where it gave 0.1 to 2 times the measured one, and it was far too high for a ferromagnetic iodide."}, "notes": ["These values belong to the calculated collinear order, which may well not be the real one, and another order would have others.", "The couplings are from the energies of collinear orders, with the relaxed crystal held. 14 runs were made, in cells of up to 62 atoms. The k-meshes have 18 to 24 points.", "The model leaves out anisotropy, which can hold a collinear order against a small gain.", "The Curie–Weiss temperature is much rougher than an ordering temperature, and can have the wrong sign where couplings compete.", "A coupling's neighbours are the number of such pairs that an atom of its first site has, on average.", "With the same couplings, quantum spins S would have mean-field and Curie–Weiss temperatures (S + 1)/S times as large as these classical ones.", "With a U the couplings and magnons may still be too strong. Classical spins order too low, which can hide that in the temperature.", "The remaining notes are on the crystal's structure and ground state.", "In our tests on oxides, the gap in r²SCAN with a U missed measured ones by 0.5 eV on average, and was about as often too wide as too narrow.", "r²SCAN+U+rVV10 can choose the wrong magnetic order, or give one to a crystal that really has none."], "caution": "Some of these results are doubtful; see the notes after them.", "structure": {"cell": {"a": 5.064, "b": 7.255, "c": 8.744, "alpha": 65.12, "beta": 76.65, "gamma": 75.45}, "sites": [["Fe", "1a", 0, 0, 0], ["H", "1b", 0, 0, 0.5], ["H", "1g", 0, 0.5, 0.5], ["H", "2i", 0.0998, 0.3822, 0.8551], ["H", "2i", 0.1837, 0.2981, 0.0358], ["H", "2i", 0.2339, 0.8301, 0.2807], ["H", "2i", 0.4635, 0.7833, 0.1375], ["C", "2i", 0.3287, 0.3173, 0.281], ["C", "2i", 0.365, 0.7973, 0.5667], ["C", "2i", 0.3693, 0.3327, 0.436], ["C", "2i", 0.3975, 0.818, 0.7201], ["O", "2i", 0.1408, 0.3794, 0.1929], ["O", "2i", 0.1829, 0.8749, 0.4664], ["O", "2i", 0.2024, 0.2607, 0.9362], ["O", "2i", 0.2269, 0.4152, 0.5374], ["O", "2i", 0.2648, 0.9172, 0.8067], ["O", "2i", 0.2624, 0.8084, 0.1744]], "relaxed_in": "r²SCAN+U+rVV10 (U = 2.5 eV on Fe)", "starting_structure": "a measured one from the Crystallography Open Database"}, "values": {"curie_temperature_K": null, "mean_field_temperature_K": null, "curie_weiss_temperature_K": -0.6, "model_keeps_the_order": false, "magnon_bandwidth_meV": null, "mean_spins_with_what_they_induce_μB": {"Fe": 4.0}, "chief_couplings": [{"pair": "Fe–Fe", "distance_Å": 5.06, "neighbours": 2, "J_meV": -0.06}, {"pair": "Fe–Fe", "distance_Å": 7.25, "neighbours": 2, "J_meV": 0.0}, {"pair": "Fe–Fe", "distance_Å": 7.73, "neighbours": 2, "J_meV": 0.0}, {"pair": "Fe–Fe", "distance_Å": 8.74, "neighbours": 2, "J_meV": 0.0}, {"pair": "Fe–Fe", "distance_Å": 9.04, "neighbours": 2, "J_meV": -0.01}]}, "ground_state": {"method": "r²SCAN+U+rVV10", "program": "dft", "energy_above_hull_meV_per_atom": 195, "magnetic_order": "ferromagnetic", "kind_of_order_is_decided_in_this_method": false}, "notes_on_the_results": {"notes": ["They are fitted to E = −Σ J e·e over pairs of unit vectors, so a positive J favours parallel spins. There are 6 couplings, out to 9.0 Å, which take in those of longer bonds. Of the couplings, 1 is too small to tell from none, and taken as none. The fit misses the energies by 0.00 meV per spin, where those energies span 0.15 meV per spin. One of the orders lies 0.15 meV per spin below the calculated order.", "All of one atom's couplings add up to: Fe −0.15 meV.", "Cooled in UppASD, the model ends in another collinear order, 0.15 meV per spin below this order. In that state the Fe–Fe pairs at 5.06 Å that are parallel in this order have a mean cosine of −1.00, and the Fe–Fe pairs at 9.04 Å that are parallel in this order have a mean cosine of −1.00.", "In a classical Monte Carlo (UppASD) the cooled state orders at 0.23 K, against 0.56 K in mean field. Since that state isn't the collinear order that was calculated, neither of its temperatures is given as a value.", "The remaining notes are on the crystal's structure and ground state.", "Its volume ends 5% smaller than in the measured structure from which it began. The calculation leaves out thermal and zero-point expansion.", "The magnetic order is undecided, since the lowest states are too close to rank with confidence."]}, "run_times": {"this_property": ["r²SCAN+U+rVV10 single point, 14 runs (62 atoms, spin-polarised): from 15 s (20 k-points) to 56 s (24 k-points) on 16 vCPUs, summing to 5.3 min.", "UppASD, classical Heisenberg Monte Carlo temperature scan with the model's ground state (1 spin and 5 couplings per cell, supercells of some thousands of spins): 46 s on 16 vCPUs (AMD EPYC).", "Together these used 98 vCPU-minutes."]}}